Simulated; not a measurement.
{"formula": "CsOs2O6", "space_group": "Fd-3m", "property": "sound speeds, the Debye temperature, and rough estimates of the thermal conductivity", "method": {"name": "Christoffel's equation for sound, starting from the crystal as relaxed in LDA", "program": "dft", "run_in": "LDA", "by_quantity": ["Debye temperature, longitudinal speed of sound, transverse speed of sound: LDA, from the elastic constants"], "in_general": "The elastic constants, from strained cells in the ground state's own method, give the speeds and the Debye temperature. Cahill's model gives the conductivity of a glass, and Slack's formula a rough one for the crystal, with no scattering calculated and the anharmonicity guessed from Poisson's ratio. In our test on 51 measured crystals, with r²SCAN's elastic constants, Slack's was typically off by a factor of 2.6, either way. The ground state's own program gives the stresses. Our own scripts fit the elastic constants to them, and apply the published formulas."}, "values": {"longitudinal_sound_speed_of_a_polycrystal_in_km/s": 5.89, "shear_sound_speed_of_a_polycrystal_in_km/s": 3.4, "Debye_mean_of_the_sound_speeds_in_km/s": 3.77, "highest_sound_speed_in_any_direction_in_km/s": 6.07, "lowest_sound_speed_in_any_direction_in_km/s": 3.09, "acoustic_impedance_of_a_polycrystal_in_MRayl": 47.0, "Debye_temperature_from_the_elastic_constants_in_K": 464, "least_lattice_thermal_conductivity_at_300_K_by_Cahill's_model_in_W/(m_K)": 1.05, "lattice_thermal_conductivity_at_300_K_by_Slack's_formula_in_W/(m_K)": null}, "structure": {"origin_choice": 2, "cell": {"a": 10.05}, "sites": [["Cs", "8a", 0.125, 0.125, 0.125], ["Os", "16d", 0.5, 0.5, 0.5], ["O", "48f", 0.4358, 0.125, 0.125]], "relaxed_in": "LDA", "starting_structure": "a calculated one from the Materials Project"}, "notes_on_the_results": {"notes": ["Sound, from the elastic constants by the DFT code's LDA: in a polycrystal 5.89 km/s lengthwise and 3.40 in shear, from a bulk modulus of 154 GPa, a shear modulus of 92.3 GPa and a density of 7.97 g/cm³. Its acoustic impedance is 47.0 MRayl.", "The three waves' speeds in km/s are 5.66, 3.62 and 3.62 along a. Over all directions they range from 3.09 to 6.07.", "Debye temperature: 464 K, from a mean speed of 3.77 km/s, which is over the single crystal's directions and weights the slowest waves most.", "Cahill's model gives 1.05 W/(m K) at 300 K for the conductivity that its lattice would have as a glass, which is roughly the least that it could have.", "In LDA it is a metal, whose electrons carry and scatter heat, so Slack's estimate is left out."]}, "run_times": {"this_calculation": ["LDA relaxation in a fixed cell for the elastic constants, 2 runs (18 atoms, 10×10×10 k-mesh, 5 steps): 48 to 49 s each on 16 vCPUs (AMD EPYC)."]}}